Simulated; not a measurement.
{"formula": "YSn2Ge", "space_group": "P4/mmm", "property": "relaxed structure and formation energy", "method": {"name": "r²SCAN", "program": "dft", "known_error": "On alloys and other crystals with few anions or none in our tests, it missed measured formation enthalpies by 0.05 eV per atom and volumes by 1.5% on average. Its competing phases and elements may have used any of our builds. Put on one zero, their energies agreed within 0.13 meV per atom in nine of ten, but about one magnetic run in fifty ended in another state."}, "notes": ["A learned potential took the relaxation's first steps, and DFT finished it. No distortion of lower symmetry was looked for, except any that an order of spins or orbitals brings, so the crystal may be unstable against one.", "The values with spin–orbit coupling rest on a further run, with no atom moved. All the others leave it out.", "The hull is built from a list of measured and predicted phases of these elements, in the same method. Most of those were relaxed by a learned potential and then loosely by DFT, which in a few left the potential's cell as it was.", "In our tests the cohesive energies of 22 transition metals missed by 0.4 eV per atom on average, and a compound carries its elements' errors in proportion.", "The states at the Fermi level are averaged over about 0.1 eV.", "The formation energy is relative to hcp Y (ferromagnetic in r²SCAN, unlike the real metal; the moments lower that metal by about 40 meV per Y atom), grey Sn and diamond Ge.", "Our list of phases has no other structure of this formula, so none was compared.", "r²SCAN puts grey tin, the reference for Sn, about 0.1 eV per atom too far below white tin, the metal (against the real difference in Mehl et al., arXiv:2010.07168). So a metal's formation energy can be about 0.1 eV too high for each Sn atom, as our fit to measured intermetallics also finds, with a wide scatter. That changes its energy above the hull only where elemental Sn is a competing phase."], "values": {"formation_energy_eV_per_atom": -0.36, "energy_above_hull_meV_per_atom": 150, "cohesive_energy_eV_per_atom": 3.99, "band_gap_eV": 0.0, "states_at_fermi_level_per_eV_per_atom": 0.49, "unenhanced_sommerfeld_coefficient_mJ_per_K2_per_mol_of_atoms": 1.16, "density_g_per_cm3": 6.93, "volume_Å3_per_atom": 23.92, "magnetic_order": "none", "formation_energy_with_spin_orbit_eV_per_atom": -0.359, "band_gap_with_spin_orbit_eV": 0.0, "states_at_fermi_level_with_spin_orbit_per_eV_per_atom": 0.5, "dimensions_of_bonding": 3, "is_polar": false, "nearest_neighbours_Å": {"Sn–Sn": 3.14, "Y–Ge": 3.14}, "neighbours": {"Y": "4 Ge at 3.14 Å and 8 Sn at 3.29 Å [cuboctahedron]", "Sn": "4 Sn at 3.14 Å, 4 Y at 3.29 Å and 4 Ge at 3.29 Å", "Ge": "4 Y at 3.14 Å and 8 Sn at 3.29 Å [cuboctahedron]"}, "lowest_mixture_of_other_formulas": [{"formula": "YSnGe", "space_group": "Cmcm", "share_of_atoms": 0.75, "formation_energy_eV_per_atom": -0.679, "structure_is_from": "the Materials Project"}, {"formula": "Sn", "share_of_atoms": 0.25}], "energy_above_that_mixture_meV_per_atom": 150}, "structure": {"cell": {"a": 4.447, "c": 4.837}, "sites": [["Y", "1a", 0, 0, 0], ["Sn", "2e", 0, 0.5, 0.5], ["Ge", "1c", 0.5, 0.5, 0]], "relaxed_in": "r²SCAN", "before_relaxation": {"source": "a calculated one from the Alexandria database", "space_group": "P4/mmm", "cell": {"a": 4.511, "c": 4.785}, "sites": [["Y", "1a", 0, 0, 0], ["Sn", "2e", 0, 0.5, 0.5], ["Ge", "1c", 0.5, 0.5, 0]]}}, "notes_on_the_results": {"notes": ["No lower state came from starting with parallel or opposed spins."]}, "run_times": {"relaxation_and_ground_state": ["The learned potential PET-MAD, first guess at the structure, which DFT may not use (4 atoms): 17 s on 4 vCPUs (AMD EPYC).", "r²SCAN single point, 12 runs: from 5 s (4 atoms, 320 k-points, light settings) to 18 s (8 atoms, 160 k-points, spin-polarised, light settings) on 4 vCPUs (AMD EPYC), summing to 2.0 min.", "r²SCAN relaxation (4 atoms, 392 k-points, 5 steps): 11 s on 4 vCPUs (AMD EPYC).", "r²SCAN relaxation (4 atoms, 2,178 k-points, 5 steps): 10 s on 16 vCPUs (AMD EPYC).", "r²SCAN single point with band energies (4 atoms, 490 k-points, bands at 228 k-points): 10 s on 4 vCPUs (AMD EPYC).", "r²SCAN single point with density of states (4 atoms, 1,458 k-points): 17 s on 4 vCPUs (AMD EPYC).", "r²SCAN+SOC single point with density of states (4 atoms, 1,458 k-points): 14 s on 16 vCPUs (AMD EPYC).", "Together these used 18 vCPU-minutes."]}}